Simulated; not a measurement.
{"material": "amorphous SiO₂/largely crystalline HfO₂ with an oxide layer of 75% B and 25% Sm", "family": "dipole layers between amorphous silica and largely crystalline hafnia", "design": {"dopant": "Sm", "codopant": "B", "share": 75}, "added_cations_1e14_per_cm2": {"B": 5.44, "Sm": 1.81}, "method": "Learned potentials made this structure. NEP89 quenched the two films, and PET-MAD relaxed them, and then, with every mass set to 25 u, melted the middle of the stack at 5000 K, held it at 3200 K for 4.5 ps, cooled it to 1400 K in 9 ps and then to 100 K, and relaxed it. r²SCAN in our DFT code at 500 eV (PAW, Γ point, dipole correction) then relaxed it for up to 12 steps, towards 0.12 eV/Å. Atoms tagged 0 stayed where the potentials put them, and those tagged 2 moved as one body. The undoped stacks' and crystalline oxides' values were calculated beforehand in our DFT code, with the same PAW files. A threshold shift is the vacuum step of a blank, which is the same stack with a layer of HfO₂, less this stack's. The learned potential is poor for open 4f shells, so it melted Y in place of Sm, and only the DFT relaxation tells the two apart. There Sm is trivalent, with its 4f electrons held in the core, so their levels are left out of the gap.", "check_against_measurements": "This method missed its check: for six elements, differences between mean shifts were 0.32 V off, where 0.25 was allowed and predicting no change gives 0.44. That supports a large change's direction, and not its size. The other quantities are unchecked. No measured shift was compared for B. No measured shift was compared for Sm.", "limits": "There is no silicon channel, gate metal or fixed charge, and the layer was put at the interface by hand. The potentials have no explicit long-range electrostatics. PET-MAD's energies favour large dipoles more than r²SCAN's do, so it probably exaggerates differences between layers. The slab's free faces can set its gap. The melt's height is fixed by an assumed volume for each oxide, which the added thickness mostly repeats.", "note": "This is one small glass. Its step scatters from glass to glass by 0.6 to 1.2 V, depending on the layer, so only the mean of many is a prediction. A state's shares are as our DFT code divides it among the atoms, and another division would give other shares.", "caution": "Some of these results are doubtful; see the notes after them.", "zero_of_the_shifts": "The blank only adds HfO₂ to HfO₂, which should shift nothing, yet its vacuum step lies 0.26 ± 0.05 V from that of the stack with no layer, for an unknown cause. So the zero of these shifts is unsure by about that much, and those from the blank were mostly more negative than the measured ones. This layer's mean shift is negative from the blank and positive from the stack with no layer, so the calculation doesn't show which way it moves a threshold.", "threshold_shift_of_all_cells_V": {"mean": -0.208, "standard_error": 0.078, "cells": 127, "mean_from_the_stack_with_no_layer": 0.052}, "r2SCAN": {"vacuum_step_hafnia_less_silica_eV": -0.44, "slab_gap_eV": 3.934, "highest_filled_state_shares": {"O": 0.96, "Si": 0.0, "Hf": 0.04, "Sm": 0.0, "B": 0.0}, "lowest_empty_state_shares": {"O": 0.39, "Si": 0.0, "Hf": 0.59, "Sm": 0.0, "B": 0.01}, "threshold_shift_V": -1.262, "largest_force_left_eV_per_angstrom": 0.079, "dopants": {"B": {"effective_coordination_number": 2.96, "oxygen_bond_angstrom": 1.375, "share_of_its_oxygens_on_Si": 0.28, "share_of_its_oxygens_on_Hf": 0.67}, "Sm": {"effective_coordination_number": 6.02, "oxygen_bond_angstrom": 2.398, "share_of_its_oxygens_on_Si": 0.42, "share_of_its_oxygens_on_Hf": 0.67}}, "Si_O_Si_bridges": 42, "oxygens_on_one_Si": 12, "O_O_bonds": 0}, "structure_from_the_learned_potentials": {"cell_angstrom": [10.5, 10.5, 29.0], "elements": "O O O O O Si Si Si Si O Si Si O O O O O O O O Si Si O O Si Si O O O O Si O O Si Si O O Si O O Si Si Si Si O Si O O O O O O Si Si O O O Si O O O O O Si O O O O O Si O O Hf O Hf Hf Hf Hf O O O O O O O O O O O Hf O O O O O O O O O O O O O O Hf Hf Hf O O O O O Hf Hf Hf O O O O O Hf Hf Hf Hf Hf Hf O Hf O Hf Hf O O O O O Hf Hf O O Hf O O O O O Sm O B B O B B Sm O O B O O O O O O B", "tags": "01101001111001001110010101100011110000111111101110000111000000000011100122111121112121122122212112121221121221212121121212212222112211112122211211111111111111111111", "positions_angstrom": [[1.5, 6.109, 8.76], [0.222, 2.042, 11.65], [1.112, 6.441, 16.032], [9.453, 1.032, 5.433], [8.638, 8.581, 10.466], [4.208, 8.184, 6.438], [9.647, 2.476, 6.228], [8.384, 7.023, 10.851], [10.031, 9.459, 10.481], [3.866, 9.533, 10.822], [7.581, 4.316, 9.745], [3.072, 6.487, 8.626], [7.533, 4.379, 8.129], [1.665, 4.653, 14.158], [8.498, 3.562, 5.814], [2.8, 2.696, 7.752], [2.203, 1.602, 10.016], [1.661, 4.121, 11.066], [4.967, 7.564, 12.09], [9.347, 2.106, 7.791], [7.524, 4.675, 6.543], [1.384, 4.871, 15.695], [7.769, 8.031, 7.872], [2.831, 2.226, 12.474], [6.704, 9.218, 7.902], [0.279, 7.101, 9.094], [7.74, 7.159, 12.328], [3.265, 4.152, 5.668], [8.193, 6.123, 6.158], [9.105, 8.671, 5.632], [1.76, 2.539, 11.283], [5.465, 2.243, 12.81], [9.479, 0.378, 9.889], [6.465, 2.12, 11.555], [9.963, 10.041, 5.944], [0.976, 9.902, 5.425], [5.645, 8.907, 6.716], [2.952, 1.328, 8.617], [6.089, 0.696, 10.88], [4.256, 4.465, 13.133], [6.257, 7.281, 13.031], [3.646, 7.986, 11.278], [9.348, 2.888, 11.694], [4.028, 2.861, 13.376], [9.951, 6.456, 10.445], [2.338, 2.895, 6.195], [8.014, 2.031, 12.1], [3.54, 6.853, 10.13], [7.453, 5.904, 10.142], [3.351, 7.867, 7.791], [0.69, 3.065, 6.063], [9.98, 10.101, 7.566], [4.397, 5.188, 6.306], [5.066, 10.296, 10.022], [5.907, 9.115, 9.306], [6.037, 5.88, 13.748], [5.934, 4.643, 6.103], [2.359, 10.478, 6.04], [3.961, 5.355, 7.874], [3.424, 9.337, 5.618], [2.252, 0.192, 7.672], [2.692, 1.472, 5.445], [4.458, 0.77, 8.88], [8.807, 7.499, 6.765], [10.143, 7.243, 7.628], [4.354, 6.725, 5.691], [0.61, 8.609, 9.578], [8.987, 3.695, 10.313], [6.443, 3.366, 10.458], [9.003, 0.622, 8.348], [7.481, 0.161, 7.918], [2.186, 7.867, 12.094], [4.069, 5.026, 23.146], [5.219, 3.274, 23.571], [0.543, 9.793, 18.227], [7.144, 1.205, 15.77], [1.774, 6.531, 18.057], [0.553, 3.285, 18.151], [10.469, 3.284, 23.575], [1.744, 10.177, 19.894], [8.382, 6.079, 18.059], [1.526, 3.166, 19.894], [2.777, 3.282, 23.522], [2.367, 4.417, 16.976], [5.54, 5.026, 21.757], [2.188, 8.59, 17.814], [9.312, 2.87, 18.76], [5.539, 8.527, 21.755], [10.466, 10.283, 23.57], [5.789, 10.195, 18.026], [8.024, 10.282, 23.52], [8.066, 8.531, 21.563], [5.54, 1.529, 21.752], [6.179, 6.471, 19.896], [2.774, 10.279, 23.518], [10.204, 7.632, 17.857], [8.971, 5.73, 15.001], [2.818, 1.534, 21.563], [5.002, 8.352, 18.208], [2.817, 8.533, 21.558], [5.673, 4.94, 17.774], [5.216, 10.278, 23.568], [5.214, 6.776, 23.57], [9.554, 4.007, 12.885], [4.482, 3.475, 16.659], [1.405, 10.284, 22.045], [2.808, 1.572, 19.461], [8.068, 5.03, 21.565], [10.465, 6.78, 23.571], [8.475, 9.971, 15.104], [8.023, 6.784, 23.521], [0.12, 5.379, 18.48], [6.658, 3.278, 22.045], [7.857, 1.879, 19.477], [1.408, 3.284, 22.047], [4.183, 0.044, 19.214], [3.881, 2.551, 14.941], [8.069, 1.533, 21.564], [6.988, 10.402, 19.869], [8.026, 3.282, 23.522], [4.886, 4.871, 19.61], [4.067, 8.527, 23.143], [9.317, 8.531, 23.148], [6.56, 6.861, 17.949], [6.654, 6.778, 22.046], [9.32, 5.03, 23.149], [2.773, 6.783, 23.514], [4.072, 1.528, 23.146], [9.339, 10.082, 19.342], [8.97, 3.839, 14.863], [6.656, 10.279, 22.045], [0.289, 8.533, 21.758], [1.352, 1.343, 17.997], [3.605, 6.293, 18.931], [7.612, 0.923, 17.67], [7.16, 3.136, 15.263], [9.321, 1.533, 23.15], [3.314, 8.538, 19.509], [0.29, 1.537, 21.759], [2.818, 5.028, 21.561], [1.403, 6.782, 22.042], [3.947, 3.119, 18.736], [5.397, 1.634, 16.939], [0.289, 5.032, 21.756], [7.046, 7.646, 16.051], [0.122, 3.853, 16.123], [0.895, 5.52, 12.433], [6.281, 8.57, 14.008], [8.074, 9.578, 19.296], [0.921, 8.408, 12.516], [6.014, 9.838, 15.967], [9.66, 6.375, 18.202], [6.479, 8.67, 15.36], [9.56, 7.7, 15.458], [4.619, 5.07, 15.425], [0.257, 7.648, 13.408], [4.94, 5.144, 14.132], [1.579, 7.244, 19.914], [0.32, 9.504, 11.906], [6.518, 3.237, 19.921], [10.491, 10.043, 16.284], [9.271, 1.593, 15.519], [7.543, 8.726, 18.407], [9.502, 0.23, 15.602]]}, "structure_after_r2SCAN": {"cell_angstrom": [10.5, 10.5, 29.0], "elements": "O O O O O Si Si Si Si O Si Si O O O O O O O O Si Si O O Si Si O O O O Si O O Si Si O O Si O O Si Si Si Si O Si O O O O O O Si Si O O O Si O O O O O Si O O O O O Si O O Hf O Hf Hf Hf Hf O O O O O O O O O O O Hf O O O O O O O O O O O O O O Hf Hf Hf O O O O O Hf Hf Hf O O O O O Hf Hf Hf Hf Hf Hf O Hf O Hf Hf O O O O O Hf Hf O O Hf O O O O O Sm O B B O B B Sm O O B O O O O O O B", "tags": "01101001111001001110010101100011110000111111101110000111000000000011100122111121112121122122212112121221121221212121121212212222112211112122211211111111111111111111", "positions_angstrom": [[1.5, 6.109, 8.76], [0.301, 1.992, 11.617], [1.456, 6.506, 16.034], [9.453, 1.032, 5.433], [8.671, 8.616, 10.368], [4.208, 8.184, 6.438], [9.647, 2.476, 6.228], [8.401, 7.061, 10.764], [10.072, 9.485, 10.439], [3.876, 9.544, 10.801], [7.623, 4.308, 9.748], [3.072, 6.487, 8.626], [7.533, 4.379, 8.129], [1.916, 4.638, 14.175], [8.498, 3.562, 5.814], [2.8, 2.696, 7.752], [2.28, 1.687, 10.034], [1.593, 4.19, 11.181], [5.013, 7.607, 12.077], [9.347, 2.106, 7.791], [7.524, 4.675, 6.543], [1.682, 4.931, 15.704], [7.769, 8.031, 7.872], [2.925, 2.314, 12.489], [6.704, 9.218, 7.902], [0.294, 7.112, 9.087], [7.805, 7.23, 12.247], [3.265, 4.152, 5.668], [8.193, 6.123, 6.158], [9.105, 8.671, 5.632], [1.812, 2.616, 11.315], [5.569, 2.255, 12.804], [9.508, 0.41, 9.874], [6.524, 2.089, 11.525], [9.963, 10.041, 5.944], [0.976, 9.902, 5.425], [5.645, 8.907, 6.716], [2.952, 1.328, 8.617], [6.101, 0.679, 10.862], [4.446, 4.506, 13.114], [6.34, 7.358, 12.969], [3.677, 7.998, 11.262], [9.41, 2.802, 11.675], [4.15, 2.917, 13.377], [9.95, 6.486, 10.411], [2.338, 2.895, 6.195], [8.077, 1.919, 12.015], [3.575, 6.861, 10.117], [7.471, 5.903, 10.118], [3.351, 7.867, 7.791], [0.69, 3.065, 6.063], [9.98, 10.101, 7.566], [4.397, 5.188, 6.306], [5.072, 10.294, 10.009], [5.912, 9.105, 9.302], [6.187, 5.968, 13.714], [5.934, 4.643, 6.103], [2.359, 10.478, 6.04], [3.961, 5.355, 7.874], [3.424, 9.337, 5.618], [2.252, 0.192, 7.672], [2.692, 1.472, 5.445], [4.458, 0.77, 8.88], [8.807, 7.499, 6.765], [10.143, 7.243, 7.628], [4.354, 6.725, 5.691], [0.651, 8.621, 9.548], [9.026, 3.704, 10.346], [6.493, 3.339, 10.437], [9.003, 0.622, 8.348], [7.481, 0.161, 7.918], [2.24, 7.952, 12.07], [4.616, 5.121, 23.08], [5.766, 3.37, 23.505], [1.041, 9.908, 18.149], [7.435, 1.278, 15.693], [2.26, 6.609, 18.008], [1.036, 3.393, 18.146], [11.016, 3.38, 23.509], [2.22, 10.279, 19.824], [8.945, 6.269, 17.599], [2.045, 3.259, 19.852], [3.324, 3.378, 23.456], [2.692, 4.493, 16.986], [6.087, 5.122, 21.691], [2.683, 8.678, 17.75], [9.791, 2.922, 18.712], [6.086, 8.623, 21.688], [11.013, 10.379, 23.504], [6.217, 10.286, 17.976], [8.571, 10.377, 23.454], [8.613, 8.627, 21.497], [6.087, 1.625, 21.686], [6.758, 6.541, 19.787], [3.322, 10.375, 23.451], [10.729, 7.789, 17.926], [9.558, 5.767, 14.615], [3.366, 1.63, 21.496], [5.502, 8.424, 18.144], [3.364, 8.629, 21.492], [6.163, 5.033, 17.678], [5.764, 10.374, 23.501], [5.761, 6.872, 23.503], [9.593, 3.813, 12.945], [4.91, 3.537, 16.603], [1.952, 10.38, 21.978], [3.302, 1.658, 19.398], [8.615, 5.126, 21.499], [11.012, 6.876, 23.505], [8.793, 10.103, 15.062], [8.57, 6.88, 23.454], [0.553, 5.515, 18.511], [7.205, 3.374, 21.979], [8.341, 1.938, 19.41], [1.955, 3.38, 21.98], [4.67, 0.118, 19.201], [4.112, 2.622, 14.957], [8.616, 1.629, 21.498], [7.479, 10.451, 19.783], [8.574, 3.377, 23.456], [5.42, 4.945, 19.545], [4.614, 8.623, 23.077], [9.864, 8.626, 23.082], [7.018, 6.946, 17.854], [7.201, 6.873, 21.98], [9.868, 5.126, 23.083], [3.32, 6.878, 23.447], [4.62, 1.623, 23.08], [9.806, 10.24, 19.217], [9.236, 3.879, 14.938], [7.203, 10.375, 21.979], [0.836, 8.629, 21.692], [1.857, 1.467, 17.935], [4.129, 6.382, 18.854], [7.981, 1.046, 17.579], [7.381, 3.276, 15.369], [9.868, 1.629, 23.083], [3.808, 8.597, 19.448], [0.838, 1.632, 21.692], [3.365, 5.124, 21.494], [1.95, 6.878, 21.976], [4.438, 3.232, 18.675], [5.72, 1.632, 16.88], [0.836, 5.128, 21.69], [7.347, 7.724, 15.9], [0.395, 3.97, 16.188], [0.696, 5.601, 12.67], [6.411, 8.661, 13.929], [8.564, 9.683, 19.16], [1.02, 8.535, 12.508], [6.356, 9.92, 15.897], [10.169, 6.516, 18.109], [6.729, 8.752, 15.254], [9.785, 7.79, 15.562], [4.814, 5.155, 15.404], [0.414, 7.88, 13.504], [5.108, 5.206, 14.098], [2.125, 7.321, 19.864], [0.359, 9.566, 11.849], [7.022, 3.324, 19.844], [10.81, 10.236, 16.272], [9.568, 1.736, 15.387], [8.067, 8.819, 18.258], [9.822, 0.369, 15.546]]}, "notes_on_the_results": {"known_limit": "Where our DFT code holds a lanthanide's 4f shell in the core, it uses pslibrary's PAW files with an added f projector. That projector was set by agreement with VASP, so a repeat in VASP isn't wholly independent. "}, "run_times": ["melt and quench of 2 cells with the learned potential PET-MAD, 64 runs (164 atoms): 2,184 to 7,458 s each on 4 vCPUs (AMD EPYC, Intel Xeon).", "r²SCAN relaxation in our DFT code, 128 runs (164 atoms): 127 to 865 s each on 16 vCPUs (AMD EPYC, Intel Xeon).", "HSE06 single point in our DFT code, 4 runs (164 atoms): 640 to 742 s each on 16 vCPUs (AMD EPYC, Intel Xeon)."]}